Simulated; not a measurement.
{"material": "amorphous Ta₄₈Bi₂₉Ge₁₂La₁₁ oxide", "family": "optical oxide films and glasses", "design": {"base": "Ta", "second": "Bi", "second_percent": 29, "third": "Ge", "third_percent": 12, "fourth": "La", "fourth_percent": 11}, "nominal_atomic_percent": {"Bi": 9.54, "Ge": 3.95, "La": 3.62, "O": 67.11, "Ta": 15.79}, "method": "One cell of this glass, which learned potentials quenched from the melt and DFT then relaxed. One cell's values scatter about the glass's. Springs kept the hot anions from pairing. So fast a quench leaves more disorder than a real glass has, and the composition may really crystallise or unmix. VASP then calculated the cells in r²SCAN+rVV10 at one k-point, without spin. A cell counts as relaxed if no force is over 0.15 eV/Å. A learned potential proposes how the ions follow a strain or a field, and directions in which it slides are pinned. That can leave one cell's modulus a fifth too high. The moduli are Voigt's averages, an upper bound. Neighbours are counted within 1.32 times the cation's usual distance to its three nearest anions, and their means are over the cations. The mean bond length averages each kind of bond's median. The formation energy is from the elements' crystals and molecules, whose runs had their own cutoff and k-meshes, with no correction. The electrons' responses are plain r²SCAN's. The spectrum is of independent electrons on a finer mesh, with the empty bands raised by HSE06's shift. Tauc's line is fitted where α is 30,000 to 200,000 per cm, and no gap is given where it ends well below the cells' lowest transitions. The index is at 633 nm, from ε∞ in a finite field, with that spectrum's dispersion.", "check_against_measurements": {"summary": "Against measurements on dense films and bulk glasses of oxides and oxynitrides, this method's mean error, and its root-mean-square error in a change, were: density 1% low and 5% (45 cases); Young's modulus 18% low and 21% (29 cases); index 1% high and 3% (34 cases); dielectric constant κ 3% low and 37% (76 cases); Tauc gap 13% low and 23% (31 cases, and 1 with no value). Over amorphous materials of all sorts, they were 1% high and 2% for 50 bond lengths, and 1% high and 13% for 53 coordination numbers. No formation energy or thermal conductivity was compared.", "properties": {"density": {"bar": "met", "least_change_taken_as_resolved": "12%"}, "Young's modulus": {"bar": "missed, with an error in a change of 21% (23% among films), against a bar of 11% and 64% for predicting no change", "least_change_taken_as_resolved": "26%"}, "refractive index": {"bar": "missed, with an error in a change of 4.1% among films, against a bar of 3.5% and 19% for predicting no change", "least_change_taken_as_resolved": "7%"}, "dielectric constant κ": {"bar": "missed, with an error in a change of 37% (45% among films), against a bar of 15% and 90% for predicting no change", "least_change_taken_as_resolved": "57%"}, "Tauc gap": {"bar": "missed, with an error in a change of 23%, against a bar of 9% and 39% for predicting no change", "least_change_taken_as_resolved": "26%"}, "mean bond length": {"bar": "missed, with an error in a change of 2.7% among films, against a bar of 2% and 22% for predicting no change", "least_change_taken_as_resolved": "4%"}, "mean coordination number": {"bar": "missed, with an error in a change of 13% (15% among films), against a bar of 10% and 69% for predicting no change", "least_change_taken_as_resolved": "17%"}}}, "atoms_in_the_cell": {"Bi": 10, "Ge": 4, "La": 4, "O": 69, "Ta": 16}, "density_g_per_cm3": 7.771, "youngs_modulus_gpa": 67.03, "mean_coordination": 5.676, "mean_bond_length_angstrom": 2.133, "formation_energy_ev_per_atom": -2.589, "bulk_modulus_gpa": 60.338, "shear_modulus_gpa": 25.49, "failures": [], "structure_from_the_learned_potential": {"cubic_cell_side_angstrom": 11.445, "positions_angstrom": {"Bi": [[6.629, 3.273, 8.903], [2.148, 10.023, 6.099], [5.649, 2.866, 5.509], [11.284, 1.301, 7.782], [1.668, 9.73, 10.053], [5.141, 7.216, 4.789], [2.469, 4.859, 5.631], [0.818, 5.504, 1.122], [9.67, 9.292, 11.385], [5.912, 2.141, 1.635]], "Ge": [[9.042, 3.686, 6.55], [0.602, 10.829, 1.72], [3.376, 7.668, 0.03], [7.012, 8.119, 9.892]], "La": [[8.075, 7.399, 2.597], [10.105, 2.519, 11.383], [11.437, 5.488, 8.401], [10.137, 10.11, 4.753]], "O": [[4.312, 7.169, 1.412], [8.618, 8.902, 9.377], [7.057, 0.187, 2.751], [4.217, 2.387, 7.271], [4.805, 9.9, 5.671], [10.831, 10.412, 9.455], [5.462, 4.223, 1.185], [9.804, 0.887, 3.538], [4.231, 7.027, 10.103], [7.097, 6.639, 10.836], [9.98, 7.802, 4.312], [6.824, 3.227, 3.485], [8.412, 0.138, 0.016], [9.438, 10.978, 7.177], [4.346, 5.784, 6.432], [6.863, 9.913, 7.218], [1.723, 7.052, 11.406], [2.114, 0.299, 1.583], [3.65, 2.293, 10.096], [1.556, 2.577, 8.163], [5.23, 4.794, 8.927], [9.113, 8.123, 6.913], [10.73, 0.449, 1.125], [3.332, 9.391, 11.344], [2.003, 0.388, 10.235], [9.095, 9.834, 2.273], [10.551, 4.773, 10.671], [7.048, 6.762, 5.612], [9.534, 7.132, 0.483], [7.9, 10.844, 5.072], [1.052, 2.773, 0.112], [4.604, 0.069, 3.289], [0.447, 10.181, 3.284], [5.576, 0.55, 11.301], [0.582, 9.605, 0.453], [0.082, 9.576, 6.647], [0.538, 6.288, 3.124], [3.958, 8.163, 7.693], [7.576, 4.514, 7.277], [2.419, 5.562, 8.347], [11.249, 1.338, 5.692], [6.425, 8.981, 3.652], [5.816, 9.464, 9.535], [4.185, 11.19, 8.245], [6.05, 0.814, 5.71], [11.305, 7.789, 8.808], [0.902, 6.385, 5.928], [8.112, 2.075, 6.953], [10.336, 3.376, 7.713], [6.587, 7.283, 8.283], [1.289, 2.144, 3.334], [9.167, 3.189, 4.832], [8.351, 2.224, 1.538], [3.93, 2.571, 4.303], [2.345, 0.137, 4.747], [7.248, 9.215, 0.013], [10.388, 3.3, 2.439], [8.296, 4.941, 1.329], [3.619, 5.542, 3.927], [9.206, 5.495, 3.656], [3.639, 2.14, 1.604], [9.667, 5.519, 6.352], [8.988, 6.118, 8.991], [1.828, 0.126, 7.498], [2.775, 4.855, 1.441], [8.065, 3.789, 10.377], [6.045, 6.19, 3.139], [0.138, 4.147, 4.827], [7.202, 0.416, 8.875]], "Ta": [[8.552, 3.865, 2.866], [10.889, 6.188, 4.608], [2.52, 1.72, 0.098], [4.137, 6.2, 8.386], [3.011, 1.183, 3.384], [4.425, 5.424, 2.132], [8.76, 5.625, 10.851], [5.06, 9.683, 7.636], [7.717, 0.184, 6.912], [6.075, 10.699, 4.261], [10.298, 9.169, 8.117], [6.832, 10.981, 10.526], [3.092, 1.496, 8.403], [8.82, 0.266, 2.066], [8.05, 6.607, 7.167], [11.087, 2.462, 4.153]]}}, "structure_relaxed_by_dft": {"cubic_cell_side_angstrom": 11.401, "positions_angstrom": {"Bi": [[6.563, 3.204, 8.882], [2.158, 9.973, 6.062], [5.667, 2.922, 5.488], [11.254, 1.261, 7.784], [1.677, 9.706, 10.001], [5.028, 7.156, 4.714], [2.425, 4.769, 5.618], [0.764, 5.52, 1.087], [9.689, 9.224, 11.363], [5.883, 2.101, 1.647]], "Ge": [[8.991, 3.685, 6.553], [0.653, 10.805, 1.742], [3.354, 7.658, 0.047], [6.979, 8.112, 9.888]], "La": [[8.003, 7.346, 2.586], [10.067, 2.501, 11.336], [11.367, 5.516, 8.357], [10.11, 10.048, 4.736]], "O": [[4.293, 7.13, 1.424], [8.55, 8.954, 9.338], [7.039, 0.131, 2.721], [4.315, 2.331, 7.293], [4.825, 9.83, 5.655], [10.819, 10.449, 9.4], [5.459, 4.18, 1.122], [9.745, 0.859, 3.559], [4.158, 7.003, 10.042], [7.038, 6.62, 10.818], [9.922, 7.769, 4.279], [6.791, 3.211, 3.499], [8.454, 0.134, 0.002], [9.421, 10.982, 7.109], [4.34, 5.699, 6.375], [6.877, 9.869, 7.237], [1.681, 7.08, 11.335], [2.154, 0.332, 1.574], [3.668, 2.334, 10.045], [1.616, 2.544, 8.03], [5.233, 4.806, 8.897], [9.083, 8.093, 6.883], [10.724, 0.467, 1.164], [3.345, 9.386, 11.329], [2.065, 0.418, 10.191], [9.11, 9.768, 2.245], [10.504, 4.78, 10.612], [6.961, 6.797, 5.586], [9.509, 7.065, 0.496], [7.832, 10.678, 5.055], [1.025, 2.787, 0.073], [4.574, 0.074, 3.248], [0.547, 10.189, 3.338], [5.612, 0.629, 11.228], [0.603, 9.578, 0.48], [0.081, 9.509, 6.625], [0.565, 6.268, 3.128], [3.891, 8.091, 7.606], [7.51, 4.522, 7.251], [2.384, 5.479, 8.262], [11.242, 1.289, 5.679], [6.319, 8.9, 3.548], [5.762, 9.454, 9.559], [4.185, 11.089, 8.166], [6.086, 0.832, 5.625], [11.212, 7.809, 8.849], [0.88, 6.355, 5.934], [8.036, 2.1, 6.986], [10.31, 3.378, 7.694], [6.509, 7.342, 8.244], [1.262, 2.115, 3.32], [9.115, 3.15, 4.835], [8.299, 2.191, 1.547], [3.933, 2.631, 4.269], [2.425, 0.257, 4.858], [7.249, 9.19, 0.056], [10.336, 3.269, 2.435], [8.238, 4.906, 1.313], [3.531, 5.46, 3.862], [9.164, 5.468, 3.642], [3.625, 2.209, 1.622], [9.602, 5.514, 6.318], [8.894, 6.13, 8.951], [1.801, 0.039, 7.563], [2.747, 4.832, 1.297], [8.058, 3.745, 10.333], [5.998, 6.081, 3.126], [0.126, 4.127, 4.816], [7.188, 0.415, 8.828]], "Ta": [[8.508, 3.843, 2.857], [10.844, 6.16, 4.595], [2.532, 1.774, 0.105], [4.094, 6.158, 8.333], [3.004, 1.224, 3.394], [4.377, 5.344, 2.077], [8.695, 5.587, 10.802], [5.082, 9.562, 7.632], [7.662, 0.19, 6.847], [6.027, 10.614, 4.21], [10.224, 9.181, 8.096], [6.845, 10.947, 10.488], [3.118, 1.457, 8.385], [8.797, 0.25, 2.047], [7.977, 6.599, 7.13], [11.018, 2.423, 4.162]]}}, "run_times": ["melt and quench on the learned potential PET-MAD-S 1.6 (with VASP's single points, to correct its pressure), 6 runs (98 to 103 atoms): 9,511 to 19,408 s each on 4 vCPUs (AMD EPYC).", "r²SCAN+rVV10 relaxation in VASP, 6 runs (98 to 103 atoms): 1,677 to 5,645 s each on 16 vCPUs (AMD EPYC, Intel Xeon).", "r²SCAN response to a field in VASP, 4 runs (98 to 103 atoms): 2,563 to 3,939 s each on 16 vCPUs (AMD EPYC, Intel Xeon).", "r²SCAN response to a field in VASP (again, by damped steps, as the Born charges had missed their sum rule), 4 runs (98 to 103 atoms): 3,928 to 4,709 s each on 16 vCPUs (AMD EPYC, Intel Xeon).", "r²SCAN+rVV10 force constants in VASP, 4 runs (98 to 103 atoms): 1,257 to 1,694 s each on 16 vCPUs (AMD EPYC, Intel Xeon).", "r²SCAN+rVV10 elastic constants in VASP, 6 runs (98 to 103 atoms): 2,186 to 3,640 s each on 16 vCPUs (AMD EPYC).", "HSE06 levels in VASP, 4 runs (98 to 103 atoms): 441 to 580 s each on 16 vCPUs (AMD EPYC).", "r²SCAN optical spectrum in VASP, 4 runs (98 to 103 atoms): 856 to 1,563 s each on 16 vCPUs (AMD EPYC, Intel Xeon)."]}